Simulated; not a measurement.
{"material": "amorphous SiO₂/largely crystalline HfO₂ with an oxide layer of 75% Sc and 25% Ti", "family": "dipole layers between amorphous silica and largely crystalline hafnia", "design": {"dopant": "Ti", "codopant": "Sc", "share": 75}, "added_cations_1e14_per_cm2": {"Sc": 5.44, "Ti": 1.81}, "method": "Learned potentials made this structure. NEP89 quenched the two films, and PET-MAD relaxed them, and then, with every mass set to 25 u, melted the middle of the stack at 5000 K, held it at 3200 K for 4.5 ps, cooled it to 1400 K in 9 ps and then to 100 K, and relaxed it. r²SCAN at 500 eV (PAW, Γ point, dipole correction) then relaxed it for up to 12 steps, towards 0.12 eV/Å. Atoms tagged 0 stayed where the potentials put them, and those tagged 2 moved as one body. The undoped stacks' and crystalline oxides' values were calculated beforehand in the DFT code, with the same PAW files. A threshold shift is the vacuum step of a blank, which is the same stack with a layer of HfO₂, less this stack's.", "check_against_measurements": "This method missed its check: for six elements, differences between mean shifts were 0.32 V off, where 0.25 was allowed and predicting no change gives 0.44. That supports a large change's direction, and not its size. The other quantities are unchecked. Measured with Sc alone, in other stacks: −0.05 V for a whole film of its oxide, with fixed charge taken out (Adachi et al., ECS Transactions 11(4), 157, 2007). Measured with Ti alone, in other stacks: about +0.25 V for 1 nm of its oxide (Maeng et al., Applied Physics Letters 96, 082905, 2010).", "limits": "There is no silicon channel, gate metal or fixed charge, and the layer was put at the interface by hand. The potentials have no explicit long-range electrostatics. PET-MAD's energies favour large dipoles more than r²SCAN's do, so it probably exaggerates differences between layers. The slab's free faces can set its gap. The melt's height is fixed by an assumed volume for each oxide, which the added thickness mostly repeats.", "note": "This is one small glass. Its step scatters from glass to glass by 0.6 to 1.2 V, depending on the layer, so only the mean of many is a prediction. A state's shares are as the DFT code divides it among the atoms, and another division would give other shares.", "zero_of_the_shifts": "The blank only adds HfO₂ to HfO₂, which should shift nothing, yet its vacuum step lies 0.26 ± 0.05 V from that of the stack with no layer, for an unknown cause. So the zero of these shifts is unsure by about that much, and those from the blank were mostly more negative than the measured ones. This layer's mean shift is negative from the blank and positive from the stack with no layer, so the calculation doesn't show which way it moves a threshold.", "threshold_shift_of_all_cells_V": {"mean": -0.134, "standard_error": 0.06, "cells": 128, "mean_from_the_stack_with_no_layer": 0.131}, "r2SCAN": {"vacuum_step_hafnia_less_silica_eV": -1.979, "slab_gap_eV": 3.88, "highest_filled_state_shares": {"Si": 0.02, "O": 0.94, "Hf": 0.02, "Sc": 0.01, "Ti": 0.0}, "lowest_empty_state_shares": {"Si": 0.02, "O": 0.19, "Hf": 0.01, "Sc": 0.03, "Ti": 0.75}, "threshold_shift_V": 0.373, "largest_force_left_eV_per_angstrom": 0.097, "dopants": {"Sc": {"effective_coordination_number": 4.89, "oxygen_bond_angstrom": 2.086, "share_of_its_oxygens_on_Si": 0.42, "share_of_its_oxygens_on_Hf": 0.65}, "Ti": {"effective_coordination_number": 3.58, "oxygen_bond_angstrom": 1.813, "share_of_its_oxygens_on_Si": 0.75, "share_of_its_oxygens_on_Hf": 0.12}}, "Si_O_Si_bridges": 38, "oxygens_on_one_Si": 20, "O_O_bonds": 0}, "structure_from_the_learned_potentials": {"cell_angstrom": [10.5, 10.5, 29.0], "elements": "Si Si O O Si O O Si O Si Si Si O O O O Si Si O O O O Si O O O O O Si O Si O O O O O Si O Si O Si O O O O O O O O O Si O Si Si Si Si O Si O O O O O Si Si O O O O O O Si O Hf O Hf O O O O O O O O O Hf O Hf Hf O O O O O O Hf Hf O Hf Hf O O O O O O Hf Hf O Hf Hf Hf O O Hf O Hf O O Hf O Hf O O Hf Hf O Hf O O O O O O Hf O O O O Hf O Hf O O O Sc Sc O O O O O O O Ti O Sc Ti O O Sc Sc O O Sc", "tags": "011000010001101000101101010110100101011010111000000101110001111011010101222121111121211212211212111121122221112122212222222212112221112211221111111111111111111111111", "positions_angstrom": [[4.136, 7.156, 6.477], [8.638, 0.42, 10.56], [7.758, 1.762, 10.735], [8.192, 3.64, 8.795], [0.783, 10.255, 6.129], [3.46, 0.611, 9.161], [5.888, 6.121, 8.695], [2.54, 7.37, 10.845], [10.328, 5.417, 8.073], [1.398, 2.364, 6.622], [1.23, 7.497, 6.048], [6.749, 7.615, 15.059], [7.997, 9.431, 10.524], [1.045, 3.868, 6.198], [2.165, 3.18, 9.754], [9.166, 0.664, 8.994], [3.33, 0.616, 7.553], [4.938, 7.411, 9.092], [0.492, 4.027, 16.133], [4.761, 0.127, 7.014], [6.274, 4.02, 16.466], [6.569, 6.314, 14.082], [5.347, 4.935, 7.673], [3.471, 0.427, 11.746], [4.253, 4.158, 8.582], [9.531, 0.311, 11.948], [7.31, 9.97, 7.23], [1.429, 6.55, 9.945], [8.728, 8.031, 10.866], [4.71, 5.647, 6.357], [8.452, 3.199, 10.337], [0.608, 2.029, 8.003], [0.932, 1.259, 5.493], [1.18, 0.849, 10.328], [3.703, 7.352, 8.035], [3.558, 4.807, 11.142], [5.804, 9.42, 7.298], [4.671, 2.543, 10.712], [0.244, 3.329, 14.697], [8.168, 1.87, 6.848], [0.844, 2.273, 9.612], [9.794, 10.191, 6.725], [2.161, 2.045, 17.79], [5.491, 1.329, 13.129], [9.887, 8.237, 12.071], [0.265, 6.257, 5.604], [1.03, 7.616, 7.677], [5.348, 8.243, 6.23], [2.071, 10.156, 7.147], [5.714, 8.797, 8.802], [7.937, 3.423, 7.221], [10.092, 2.968, 10.38], [8.584, 0.428, 7.472], [2.585, 0.036, 10.445], [3.693, 3.662, 10.014], [10.155, 9.667, 12.929], [6.418, 3.913, 7.045], [10.377, 4.962, 6.511], [2.784, 7.264, 5.62], [4.157, 7.3, 10.508], [7.593, 7.032, 11.385], [7.846, 4.242, 11.401], [10.005, 9.3, 17.818], [0.256, 6.779, 8.842], [4.329, 1.78, 12.124], [9.162, 5.832, 13.26], [2.973, 2.084, 6.924], [9.487, 7.487, 9.54], [0.846, 8.879, 5.277], [9.134, 3.046, 14.735], [8.918, 4.305, 6.266], [3.407, 2.445, 16.769], [3.582, 0.392, 23.658], [10.202, 7.389, 22.195], [6.068, 2.14, 21.895], [9.251, 5.599, 19.254], [6.065, 5.639, 21.902], [4.868, 7.493, 20.041], [7.673, 0.371, 19.78], [4.592, 2.121, 17.929], [2.195, 6.776, 12.341], [1.955, 4.794, 18.773], [0.816, 9.138, 21.903], [7.233, 6.04, 18.969], [0.814, 5.64, 21.908], [1.425, 5.496, 16.936], [9.603, 9.402, 14.448], [2.289, 2.14, 23.287], [6.211, 0.472, 18.384], [8.83, 3.888, 23.663], [8.791, 2.145, 21.699], [3.008, 6.601, 16.292], [10.137, 0.453, 19.975], [3.544, 2.147, 21.703], [4.038, 5.146, 13.951], [10.201, 3.889, 22.192], [2.19, 0.318, 14.6], [8.089, 7.466, 15.982], [3.388, 1.959, 19.569], [8.805, 2.184, 19.49], [6.066, 9.138, 21.9], [1.663, 9.839, 16.301], [8.354, 3.952, 18.147], [3.542, 9.137, 21.706], [3.58, 3.889, 23.661], [8.788, 5.638, 21.707], [2.288, 5.638, 23.292], [3.376, 9.111, 19.64], [6.784, 2.36, 19.06], [8.936, 9.278, 19.546], [2.287, 9.138, 23.29], [9.865, 8.253, 16.079], [8.83, 0.392, 23.653], [8.829, 7.389, 23.665], [7.537, 9.138, 23.288], [9.703, 7.438, 20.092], [10.205, 0.39, 22.186], [6.389, 3.888, 23.713], [3.539, 5.638, 21.705], [7.538, 2.14, 23.284], [3.579, 7.388, 23.66], [4.954, 0.39, 22.189], [6.391, 0.391, 23.713], [1.139, 3.888, 23.719], [3.402, 5.738, 19.594], [7.536, 5.638, 23.29], [3.734, 1.447, 15.559], [6.255, 4.184, 18.405], [1.142, 0.39, 23.713], [1.139, 7.391, 23.723], [6.388, 7.39, 23.715], [9.943, 3.86, 20.104], [3.28, 3.996, 16.416], [4.788, 5.675, 18.11], [4.951, 3.889, 22.188], [8.791, 9.135, 21.705], [4.738, 0.454, 20.003], [2.215, 0.22, 19.473], [0.817, 2.141, 21.9], [4.951, 7.387, 22.189], [5.54, 7.354, 16.22], [5.953, 7.458, 18.27], [9.504, 1.64, 17.667], [2.418, 7.505, 19.136], [0.628, 6.965, 15.273], [5.575, 0.259, 14.766], [0.689, 0.508, 17.978], [1.001, 4.416, 13.603], [1.02, 1.908, 14.664], [6.741, 0.974, 16.49], [6.573, 9.079, 14.47], [7.208, 8.973, 18.411], [2.229, 8.96, 10.538], [3.227, 2.737, 12.879], [2.885, 4.545, 12.833], [3.851, 9.557, 14.727], [4.68, 5.349, 15.781], [7.609, 5.666, 12.582], [10.24, 6.334, 17.7], [4.555, 9.227, 17.94], [8.134, 2.69, 16.373], [3.403, 8.514, 16.285], [1.235, 9.854, 13.143], [4.527, 3.862, 20.001], [0.489, 6.48, 13.367]]}, "structure_after_r2SCAN": {"cell_angstrom": [10.5, 10.5, 29.0], "elements": "Si Si O O Si O O Si O Si Si Si O O O O Si Si O O O O Si O O O O O Si O Si O O O O O Si O Si O Si O O O O O O O O O Si O Si Si Si Si O Si O O O O O Si Si O O O O O O Si O Hf O Hf O O O O O O O O O Hf O Hf Hf O O O O O O Hf Hf O Hf Hf O O O O O O Hf Hf O Hf Hf Hf O O Hf O Hf O O Hf O Hf O O Hf Hf O Hf O O O O O O Hf O O O O Hf O Hf O O O Sc Sc O O O O O O O Ti O Sc Ti O O Sc Sc O O Sc", "tags": "011000010001101000101101010110100101011010111000000101110001111011010101222121111121211212211212111121122221112122212222222212112221112211221111111111111111111111111", "positions_angstrom": [[4.136, 7.156, 6.477], [8.567, 0.49, 10.526], [7.666, 1.817, 10.67], [8.192, 3.64, 8.795], [0.783, 10.255, 6.129], [3.46, 0.611, 9.161], [5.888, 6.121, 8.695], [2.574, 7.416, 10.826], [10.328, 5.417, 8.073], [1.398, 2.364, 6.622], [1.23, 7.497, 6.048], [6.829, 8.103, 14.781], [7.957, 9.49, 10.504], [1.045, 3.868, 6.198], [2.088, 3.231, 9.704], [9.166, 0.664, 8.994], [3.33, 0.616, 7.553], [4.938, 7.411, 9.092], [0.535, 4.511, 15.957], [4.761, 0.127, 7.014], [6.462, 4.607, 16.11], [6.595, 6.714, 13.956], [5.347, 4.935, 7.673], [3.503, 0.511, 11.745], [4.253, 4.158, 8.582], [9.477, 0.455, 11.883], [7.31, 9.97, 7.23], [1.408, 6.595, 9.985], [8.749, 8.124, 10.814], [4.71, 5.647, 6.357], [8.426, 3.236, 10.338], [0.608, 2.029, 8.003], [0.932, 1.259, 5.493], [1.193, 0.881, 10.341], [3.703, 7.352, 8.035], [3.473, 4.876, 11.028], [5.804, 9.42, 7.298], [4.622, 2.618, 10.584], [0.335, 3.646, 14.608], [8.168, 1.87, 6.848], [0.8, 2.278, 9.608], [9.794, 10.191, 6.725], [2.333, 2.712, 17.423], [5.62, 1.659, 12.898], [9.943, 8.389, 11.981], [0.265, 6.257, 5.604], [1.03, 7.616, 7.677], [5.348, 8.243, 6.23], [2.071, 10.156, 7.147], [5.714, 8.797, 8.802], [7.937, 3.423, 7.221], [10.056, 2.961, 10.393], [8.584, 0.428, 7.472], [2.596, 0.073, 10.45], [3.6, 3.701, 9.943], [10.192, 9.857, 12.836], [6.418, 3.913, 7.045], [10.377, 4.962, 6.511], [2.784, 7.264, 5.62], [4.183, 7.327, 10.51], [7.622, 7.1, 11.312], [7.876, 4.317, 11.394], [10.221, 9.885, 17.4], [0.256, 6.779, 8.842], [4.346, 1.913, 12.0], [9.143, 5.999, 13.22], [2.973, 2.084, 6.924], [9.494, 7.53, 9.504], [0.846, 8.879, 5.277], [9.243, 3.391, 14.471], [8.918, 4.305, 6.266], [3.586, 3.018, 16.385], [3.847, 1.103, 23.233], [10.466, 8.1, 21.77], [6.333, 2.851, 21.47], [9.433, 6.244, 18.958], [6.33, 6.35, 21.477], [5.138, 8.171, 19.612], [7.919, 1.059, 19.445], [4.763, 2.81, 17.565], [2.314, 6.851, 12.334], [2.244, 5.45, 18.416], [1.081, 9.849, 21.478], [7.436, 6.693, 18.647], [1.079, 6.351, 21.483], [1.642, 5.98, 16.537], [9.623, 9.573, 14.317], [2.554, 2.852, 22.862], [6.446, 1.048, 18.041], [9.095, 4.6, 23.238], [9.056, 2.856, 21.274], [3.15, 7.069, 15.71], [10.407, 1.148, 19.568], [3.809, 2.858, 21.278], [4.419, 5.163, 13.567], [10.466, 4.601, 21.767], [2.444, 0.829, 14.169], [7.989, 7.908, 15.957], [3.549, 2.609, 19.159], [9.068, 2.837, 19.074], [6.331, 9.85, 21.474], [1.979, 10.416, 15.981], [8.576, 4.634, 17.838], [3.807, 9.849, 21.281], [3.844, 4.6, 23.236], [9.053, 6.35, 21.282], [2.552, 6.349, 22.866], [3.676, 9.8, 19.18], [7.068, 2.96, 18.47], [9.222, 9.992, 19.165], [2.552, 9.849, 22.865], [9.902, 8.505, 15.972], [9.095, 1.103, 23.228], [9.094, 8.1, 23.24], [7.802, 9.849, 22.862], [9.978, 8.133, 19.689], [10.47, 1.101, 21.761], [6.654, 4.599, 23.288], [3.804, 6.35, 21.28], [7.803, 2.852, 22.858], [3.844, 8.1, 23.235], [5.219, 1.101, 21.764], [6.656, 1.102, 23.288], [1.404, 4.599, 23.294], [3.706, 6.429, 19.151], [7.801, 6.349, 22.865], [3.946, 1.942, 15.27], [6.479, 4.837, 18.045], [1.406, 1.102, 23.288], [1.404, 8.103, 23.298], [6.653, 8.101, 23.29], [10.234, 4.531, 19.701], [3.389, 4.554, 15.965], [5.03, 6.325, 17.641], [5.216, 4.6, 21.762], [9.056, 9.847, 21.28], [4.969, 1.144, 19.61], [2.471, 0.852, 19.006], [1.082, 2.852, 21.474], [5.216, 8.098, 21.764], [5.543, 8.022, 15.842], [6.257, 8.108, 17.804], [9.666, 2.224, 17.26], [2.814, 8.208, 18.429], [0.677, 7.305, 14.995], [5.778, 0.652, 14.539], [0.931, 1.122, 17.352], [1.111, 4.634, 13.467], [1.118, 2.234, 14.766], [6.921, 1.474, 16.125], [6.826, 9.508, 14.069], [7.478, 9.62, 18.108], [2.259, 9.001, 10.548], [3.15, 2.749, 12.793], [2.988, 4.695, 12.754], [4.047, 10.036, 14.428], [4.874, 5.905, 15.358], [7.607, 5.776, 12.531], [10.45, 6.923, 17.377], [4.89, 9.94, 17.533], [8.188, 3.2, 16.095], [3.527, 9.006, 15.994], [1.242, 10.192, 13.024], [4.861, 4.587, 19.599], [0.498, 6.662, 13.184]]}, "run_times": ["melt and quench of 2 cells with the learned potential PET-MAD, 64 runs (165 atoms): 2,443 to 5,454 s each on 4 vCPUs (AMD EPYC, Intel Xeon).", "r²SCAN relaxation, 128 runs (165 atoms): 82 to 1,142 s each on 16 vCPUs (AMD EPYC, Intel Xeon).", "HSE06 single point, 4 runs (165 atoms): 401 to 666 s each on 16 vCPUs (AMD EPYC)."]}